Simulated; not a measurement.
{"formula": "CaCuO2", "space_group": "P4/mmm", "property": "Raman spectrum", "method": {"name": "harmonic modes at Γ, from force constants by displacements in r²SCAN", "program": "The DFT code, with our own scripts for the modes and their symmetries", "known_error": "In our tests on 11 magnets with a gap, ten of them with a U, half of 62 measured Raman lines were met within 1.2%, and nine in ten within 3.8%."}, "notes": ["Scattering by magnons is left out.", "The remaining notes are on the crystal's structure and ground state.", "A non-collinear magnetic order, of which none was calculated, may be lower.", "r²SCAN can choose the wrong magnetic order, or give one to a crystal that really has none."], "caution": "The crystal's structure or ground state is in some doubt; see the notes after the results.", "values": {"lines_allowed_by_symmetry": 0, "strongest_line_cm-1": null, "strongest_line_percent_of_area": null, "strongest_line_efficiency_1e-9_per_cm_per_sr": 0, "total_efficiency_1e-9_per_cm_per_sr": 0, "lines": [], "optical_modes_by_where_symmetry_allows_them": {"infrared": "2A2u + 3Eu", "neither Raman nor infrared": "B2u"}}, "structure": {"cell": {"a": 3.837, "c": 3.162}, "sites": [["Ca", "1a", 0, 0, 0], ["Cu", "1d", 0.5, 0.5, 0.5], ["O", "2e", 0, 0.5, 0.5]], "relaxed_in": "r²SCAN", "starting_structure": "a calculated one from the Materials Project"}, "measured": ["The measured highest infrared-active phonon that isn't an LO mode is 573 cm⁻¹, at 300 K, by infrared reflectivity, on a film (Dore et al., arXiv:cond-mat/9702235, 1997).", "A measured frequency includes anharmonicity, which a harmonic one leaves out, and a mode that the measurement doesn't see can lie higher."], "ground_state": {"method": "r²SCAN", "program": "dft", "energy_above_hull_meV_per_atom": 8, "magnetic_order": "antiferromagnetic"}, "notes_on_the_results": {"notes": ["There is no first-order Raman line. Weaker scattering by pairs of phonons isn't calculated.", "A separate calculation of its harmonic spectrum, by frozen waves, found no imaginary mode at its own wavevectors.", "The remaining notes are on the crystal's structure and ground state.", "Learned potentials relaxed some other structures of this formula and put them higher, and DFT didn't calculate them, so one may still be lower.", "Without a U, the gap in r²SCAN of a compound with moments on an open d shell can be several times too narrow."]}, "run_times": {"this_property": ["r²SCAN finite-difference Γ-point phonons with their ground state (8 atoms, 256 k-points, spin-polarised): 2.4 min on 16 vCPUs (AMD EPYC)."]}}